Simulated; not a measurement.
{"formula": "ZrCo2Ni", "space_group": "Cmcm", "property": "electric field gradients and quadrupole couplings", "method": {"name": "r²SCAN", "program": "our DFT code", "known_error": "In our tests on 74 crystals, none a known magnet or with a U, 83 quadrupole couplings lay typically 10% from the measured ones, but small ones can be far off, and in four salts with nearly degenerate d orbitals Fe's Mössbauer splittings were mostly 1.6 to 3 times too large."}, "notes": ["The gradients are for atoms at rest. Vzz is the tensor's principal value of largest size. A coupling is the size of eQVzz/h, for the isotope's tabulated quadrupole moment Q (Stone, IAEA, INDC(NDS)-0833, 2021).", "The gradient at Ni is less sure than the known error says. In our repeats of gradients over 0.3 × 10²¹ V/m² that passed our other checks, our DFT code's and VASP's sizes differed by over a quarter at 17 of 48 sites of Ni and 12 of 44 of Ir, against 4% of all others.", "The gradients are those of the magnetic state, whose order, uneven filling of the orbitals or slight distortion can give a site a gradient or an asymmetry that the structure's symmetry forbids. Where it makes a site's atoms differ, the largest is given. An NQR line leaves out the hyperfine field of that order, which would split it.", "The remaining notes are on the crystal's structure and ground state.", "r²SCAN puts the magnetic metals Cr, Fe and Co too low in energy beside many of their compounds, so one that has been made can seem unstable, most of all where that element is among its competing phases.", "r²SCAN can give a metal moments that are too large, or that the real one lacks, and can choose the wrong order."], "caution": "Some of these results are doubtful; see the notes after them.", "values": {"sites": {"Zr": {"Vzz_1e21_V_per_m2": -4.35, "asymmetry": 0.97, "isotope": "91Zr", "quadrupole_coupling_size_MHz": 18.5, "highest_NQR_line_MHz": 4.92}, "Co": {"Vzz_1e21_V_per_m2": -1.24, "asymmetry": 0.85, "Vzz_axis": "along c", "isotope": "59Co", "quadrupole_coupling_size_MHz": 12.6, "highest_NQR_line_MHz": 2.49}, "Ni": {"Vzz_1e21_V_per_m2": 5.66, "asymmetry": 0.58, "isotope": "61Ni", "quadrupole_coupling_size_MHz": 22.2, "highest_NQR_line_MHz": 11.7}}}, "structure": {"cell": {"a": 5.04, "b": 9.632, "c": 4.381}, "sites": [["Zr", "4c", 0, 0.1867, 0.25], ["Co", "8g", 0.2541, 0.4308, 0.25], ["Ni", "4c", 0, 0.651, 0.25]], "relaxed_in": "r²SCAN", "starting_structure": "a calculated one from the Open Quantum Materials Database"}, "ground_state": {"method": "r²SCAN", "program": "our DFT code", "energy_above_hull_meV_per_atom": 90, "magnetic_order": "antiferromagnetic"}, "notes_on_the_results": {"notes": ["By Löwdin's projections, Co's d orbitals hold 7.79 electrons, and dxy + dx²−y² − (dxz + dyz)/2 − dz² is 0.00, with z along the axis of Vzz. These counts move charge from anions to cations, so they compare only between sites with like neighbours, and to about 0.03 electron. A positive imbalance makes Vzz more positive, but uneven p orbitals, which aren't counted, often outweigh it.", "At Zr and Ni, a coarser mesh of k-points may change the gradient by up to a quarter, or by 0.04 × 10²¹ V/m² where it is small.", "Where the asymmetry is near 1, Vzz's sign and axis say little."]}, "run_times": {"this_property": ["Our DFT code, r²SCAN single point with electric field gradients, 2 runs (16 atoms, spin-polarised): 57 s (432 k-points) and 82 s (880 k-points) on 16 vCPUs (Intel Xeon).", "Our DFT code, r²SCAN single point (16 atoms, 432 k-points, spin-polarised): 55 s on 16 vCPUs (Intel Xeon).", "Together these used 52 vCPU-minutes."]}}